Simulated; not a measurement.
{"formula": "HfTiSbP", "space_group": "P-3m1", "property": "electric field gradients and quadrupole couplings", "method": {"name": "r²SCAN", "program": "dft", "known_error": "In our tests on 74 crystals, 83 quadrupole couplings of various elements lay typically 10% from the measured ones, and within 25% four times in five, though small ones can be far off."}, "notes": ["The gradients are for atoms at rest. Vzz is the tensor's principal value of largest size. A coupling is the size of eQVzz/h, for the isotope's tabulated quadrupole moment Q (Stone, IAEA, INDC(NDS)-0833, 2021). A site's number counts its element's sites in the structure's order.", "Spin–orbit coupling is left out, which can move the gradients at and beside Hf and Sb. In our tests it moved some heavy elements' by next to nothing, and Bi's in Bi₂Se₃ by over half."], "caution": "Some of these results are doubtful; see the notes after them.", "values": {"sites": {"Hf": {"Vzz_1e21_V_per_m2": -4.28, "asymmetry": 0.0, "isotope": "177Hf", "quadrupole_coupling_size_MHz": 349, "highest_NQR_line_MHz": 74.7}, "Ti": {"Vzz_1e21_V_per_m2": -0.83, "asymmetry": 0.0, "isotope": "49Ti", "quadrupole_coupling_size_MHz": 4.97, "highest_NQR_line_MHz": 1.06}, "Sb": {"Vzz_1e21_V_per_m2": -5.43, "asymmetry": 0.0, "Vzz_axis": "along c", "isotope": "121Sb", "quadrupole_coupling_size_MHz": 71.3, "highest_NQR_line_MHz": 21.4}, "P1": {"Vzz_1e21_V_per_m2": 0.43, "asymmetry": 0.0}, "P2": {"Vzz_1e21_V_per_m2": 0.84, "asymmetry": 0.0}}}, "structure": {"cell": {"a": 3.725, "c": 12.838}, "sites": [["Hf", "2d", "1/3", "2/3", 0.1077], ["Ti", "2d", "1/3", "2/3", 0.4042], ["Sb", "2d", "1/3", "2/3", 0.7381], ["P", "1a", 0, 0, 0], ["P", "1b", 0, 0, 0.5]], "relaxed_in": "r²SCAN", "starting_structure": "a calculated one from the Open Quantum Materials Database"}, "ground_state": {"method": "r²SCAN", "program": "dft", "energy_above_hull_meV_per_atom": 8, "magnetic_order": "none"}, "notes_on_the_results": {"notes": ["By Löwdin's projections, Sb's p orbital along the axis of Vzz holds 1.29 electrons, and the two across it 1.21 each on average. These counts move charge from anions to cations, so they compare only between sites with like neighbours, and to about 0.03 electron. In our tests an imbalance of under 0.2 electron followed the gradient poorly.", "At Hf, Ti, P1 and P2, a coarser mesh of k-points may change the gradient by up to a quarter, or by 0.04 × 10²¹ V/m² where it is small.", "The remaining notes are on the crystal's structure and ground state.", "Another structure of this formula, one from OQMD in space group P6_3mc, lies 6 meV per atom below the crystal."]}, "run_times": {"this_property": ["r²SCAN single point with electric field gradients, 2 runs (8 atoms): 11 s (3,388 k-points) and 15 s (1,445 k-points) on 16 vCPUs.", "r²SCAN single point (8 atoms, 676 k-points): 38 s on 4 vCPUs (Intel Xeon).", "Together these used 9.5 vCPU-minutes."]}}